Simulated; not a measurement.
{"formula": "CsB9H14", "space_group": "P-1", "property": "Seebeck coefficient against doping and temperature", "of": {"carriers": "electrons"}, "method": {"name": "Boltzmann equation at a constant relaxation time, on r²SCAN's bands with spin–orbit coupling", "program": "The DFT code and BoltzTraP2 26.3.1", "known_error": "In our only tests with gaps over 1 eV in r²SCAN, on three oxides and TiCoSb, whose gaps reach 2.2 eV, it fell short of all 14 measured coefficients, typically by a third. Our checks add no k-points between the lines that a note describes, so a value can occasionally be off by several times what they show, above all where many bands cross near an edge, as in a supercell."}, "notes": ["Each mass is that of one parabolic band with as many electrons and the same conductivity or Seebeck coefficient.", "The values without an axis are for grains of all orientations side by side. In so low a symmetry the axes are the conductivity's principal ones, which are found anew at each doping and temperature.", "While one sign of carrier conducts, the coefficient depends on how the relaxation time changes with energy, and not on its length. The second set of values has scattering in proportion to the density of states, which in doped crystals missed measurements by more, nearly always falling short, and sometimes had the wrong sign.", "The highest power factor is sought among the dopings of 10¹⁷ to 10²¹ per cm³ that give the coefficient the carriers' own sign, and leave the Fermi level within 0.5 eV of the gap.", "Doping only moves the Fermi level in the static crystal's bands, which is crude at 10²¹ per cm³. Phonon drag and polarons are left out, and whether the crystal can be so doped or so heated isn't calculated.", "The remaining notes are on the crystal's structure and ground state.", "The gap in r²SCAN is typically 20 to 30% too narrow, by our tests."], "values": {"net_doping_per_cm3": [1e+18, 1e+19, 1e+20, 1e+21], "seebeck_coefficient_microvolt_per_K": {"300 K": [-677, -479, -282, -97], "600 K": [-732, -533, -335, -134], "900 K": [-751, -552, -353, -148]}, "seebeck_coefficient_with_scattering_by_density_of_states_microvolt_per_K": {"300 K": [-653, -455, -261, -85], "600 K": [-716, -517, -319, -120], "900 K": [-739, -540, -341, -138]}, "seebeck_coefficient_by_axis_microvolt_per_K": {"best conducting": {"300 K": [-686, -488, -290, -98], "600 K": [-735, -536, -337, -134], "900 K": [-752, -553, -354, -148]}, "second": {"300 K": [-643, -445, -249, -82], "600 K": [-713, -514, -316, -124], "900 K": [-739, -540, -342, -140]}, "third": {"300 K": [-682, -484, -288, -109], "600 K": [-745, -546, -348, -149], "900 K": [-764, -566, -367, -162]}}, "conductivity_over_relaxation_time_1e18_per_ohm_m_s": {"300 K": [0.0075, 0.075, 0.74, 6.6], "600 K": [0.0063, 0.062, 0.62, 5.6], "900 K": [0.0051, 0.051, 0.5, 4.5]}, "conductivity_over_relaxation_time_by_axis_1e18_per_ohm_m_s": {"best conducting": {"300 K": [0.016, 0.16, 1.6, 16], "600 K": [0.014, 0.14, 1.4, 13], "900 K": [0.012, 0.12, 1.2, 10]}, "second": {"300 K": [0.0046, 0.046, 0.43, 2.9], "600 K": [0.0031, 0.031, 0.3, 2.4], "900 K": [0.0023, 0.023, 0.23, 1.9]}, "third": {"300 K": [0.0015, 0.015, 0.15, 1.4], "600 K": [0.0014, 0.014, 0.13, 1.3], "900 K": [0.0012, 0.012, 0.12, 1.1]}}, "fermi_level_above_the_conduction_band_bottom_eV": {"300 K": [-0.15, -0.09, -0.02, 0.07], "600 K": [-0.34, -0.22, -0.1, 0.05], "900 K": [-0.55, -0.37, -0.19, 0.01]}, "conductivity_mass_in_electron_masses": {"300 K": [3.7, 3.7, 3.8, 4.2], "600 K": [4.5, 4.5, 4.6, 5.1], "900 K": [5.5, 5.5, 5.6, 6.3]}, "seebeck_mass_in_electron_masses": {"300 K": [4.2, 4.2, 4.1, 3.5], "600 K": [3.2, 3.2, 3.1, 2.6], "900 K": [2.4, 2.4, 2.4, 2.0]}, "highest_power_factor_over_relaxation_time_1e10_W_per_m_K2_s": {"300 K": 8.0, "600 K": 11, "900 K": 11}, "doping_at_that_power_factor_per_cm3": {"300 K": 4e+20, "600 K": 5e+20, "900 K": 6e+20}, "seebeck_coefficient_at_that_power_factor_microvolt_per_K": {"300 K": -168, "600 K": -188, "900 K": -198}, "gap_of_these_bands_eV": 4.06}, "structure": {"cell": {"a": 5.717, "b": 8.786, "c": 9.808, "alpha": 87.53, "beta": 83.55, "gamma": 81.73}, "sites": [["Cs", "2i", 0.0887, 0.2814, 0.2844], ["B", "2i", 0.1127, 0.1405, 0.7712], ["B", "2i", 0.1391, 0.3148, 0.8521], ["B", "2i", 0.177, 0.3044, 0.6691], ["B", "2i", 0.2571, 0.1292, 0.9183], ["B", "2i", 0.2838, 0.1142, 0.6148], ["B", "2i", 0.3508, 0.9951, 0.7698], ["B", "2i", 0.3819, 0.3851, 0.7531], ["B", "2i", 0.4062, 0.296, 0.9179], ["B", "2i", 0.4655, 0.2757, 0.5813], ["H", "2i", 0.0305, 0.6058, 0.0946], ["H", "2i", 0.0782, 0.9013, 0.2215], ["H", "2i", 0.1806, 0.0809, 1.0268], ["H", "2i", 0.0342, 0.3855, 0.6084], ["H", "2i", 0.199, 0.0683, 0.5213], ["H", "2i", 0.2959, 0.8679, 0.785], ["H", "2i", 0.3385, 0.7318, 0.3821], ["H", "2i", 0.4505, 0.3592, 0.0145], ["H", "2i", 0.4166, 0.5158, 0.7409], ["H", "2i", 0.4303, 0.688, 0.1827], ["H", "2i", 0.4604, 0.3369, 0.4699], ["H", "2i", 0.4401, 0.0028, 0.2321], ["H", "2i", 0.5081, 0.1192, 0.5806], ["H", "2i", 0.482, 0.1473, 0.9281]], "relaxed_in": "r²SCAN", "starting_structure": "a measured one from the Crystallography Open Database"}, "ground_state": {"method": "r²SCAN", "program": "dft", "energy_above_hull_meV_per_atom": 71, "magnetic_order": "none"}, "notes_on_the_results": {"notes": ["The bands have a gap of 4.06 eV, against a gap of 4.06 eV without spin–orbit coupling.", "Within 0.3 eV of their bottom, the conduction bands have minima at the zone-boundary point k = (0.5, 0.5, 0) (one valley) and at the zone-boundary point k = (0.5, 0.5, 0) (one valley, 0.06 eV higher). Here k is in the reciprocal axes of the conventional cell. Valleys with a barrier of under 15 meV between them count as one. Where two bands cross, the interpolation can make the crossing look like a valley.", "The sums count the calculated bands' states within 1.2 eV of the band edges, with BoltzTraP2's limit on the Fermi function's argument (fd._FD_XMAX) set to 60. For the second set, our script finds the mean squared velocity at each energy in bins of 0.005 meV, on up to eight randomly shifted k-meshes.", "BoltzTraP2 interpolated the bands from 788 k-points that symmetry leaves distinct, and misses further points near the edges by about 1 meV. The crystal's lattice planes lie up to 9.7 Å apart, so each k-point near a band edge was put on a line of 16 across the zone, at right angles to those planes. As a check, the sums were repeated with lines of half as many, and with a Fourier series that is smoother from one line to the next, each time with other random shifts. That changes the given tables of Seebeck coefficients and conductivities by 1% or less, with a coefficient's size taken as at least 86 μV/K and at most 500."]}, "run_times": {"this_property": ["r²SCAN+SOC single point with band energies, 2 runs (48 atoms, 24 k-points): 38 s (bands at 43 k-points) and 66 s (bands at 132 k-points) on 16 vCPUs (AMD EPYC).", "r²SCAN+SOC single point with band energies, 3 runs (48 atoms, 24 k-points): from 96 s to 4.5 min (both of those: bands at 218 k-points) on 16 vCPUs (Intel Xeon), summing to 10 min.", "BoltzTraP2, band interpolation and Boltzmann transport, 3 runs (48 atoms, 5 bands): from 7 s (396 irreducible k-points) to 13 s (788 irreducible k-points) on 4 vCPUs (Intel Xeon), summing to 28 s.", "BoltzTraP2, band interpolation and search for valleys (48 atoms, 5 bands, 139 irreducible k-points): 2 s on 4 vCPUs (Intel Xeon).", "Together these used 3.3 vCPU-hours."]}}